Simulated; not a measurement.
{"formula": "LiMnP2O7", "space_group": "C2", "property": "magnetic ordering temperature, exchange couplings and magnons", "method": {"name": "r²SCAN+U (U = 1.7 eV on Mn) fit to collinear orders' energies, with a classical Monte Carlo", "program": "The DFT code and UppASD 6.0.2", "known_error": "On oxides and fluorides with a U it was mostly too low, and came within a quarter of the measured ordering temperature for 7 of 9 in our first test but only 1 of 11 in a second, where it gave 0.1 to 2 times the measured one, and it was far too high for a ferromagnetic iodide."}, "notes": ["The couplings are from the energies of collinear orders, with the relaxed crystal held. 10 runs were made, in cells of up to 22 atoms. The k-meshes have 40 to 48 points.", "They are fitted to E = −Σ J e·e over pairs of unit vectors, so a positive J favours parallel spins. There are 5 couplings, out to 6.9 Å, which take in those of longer bonds. They have as many terms as there are energies, so nothing tests the fit.", "The magnons are from linear spin-wave theory without anisotropy.", "The Curie–Weiss temperature is much rougher than an ordering temperature, and can have the wrong sign where couplings compete.", "A coupling's neighbours are the number of such pairs that an atom of its first site has, on average.", "With the same couplings, quantum spins S would have mean-field and Curie–Weiss temperatures (S + 1)/S times as large as these classical ones.", "With a U the couplings and magnons may still be too strong. Classical spins order too low, which can hide that in the temperature.", "The remaining notes are on the crystal's structure and ground state.", "In our tests on oxides, the gap in r²SCAN with a U missed measured ones by 0.5 eV on average, and was about as often too wide as too narrow.", "r²SCAN+U can choose the wrong magnetic order, or give one to a crystal that really has none."], "values": {"neel_temperature_K": 18, "mean_field_temperature_K": 25, "curie_weiss_temperature_K": 14, "model_keeps_the_order": true, "magnon_bandwidth_meV": 5.9, "fastest_magnon_speed_km_per_s": 1.1, "slowest_magnon_speed_km_per_s": 0.31, "mean_spins_with_what_they_induce_μB": {"Mn": 4.0}, "chief_couplings": [{"pair": "Mn–Mn", "distance_Å": 4.54, "neighbours": 2, "spins": "opposed", "J_meV": -0.29}, {"pair": "Mn–Mn", "distance_Å": 5.23, "neighbours": 4, "spins": "opposed", "J_meV": -0.17}, {"pair": "Mn–Mn", "distance_Å": 6.24, "neighbours": 4, "spins": "parallel", "J_meV": 1.28}, {"pair": "Mn–Mn", "distance_Å": 6.71, "neighbours": 2, "spins": "parallel", "J_meV": -0.04}, {"pair": "Mn–Mn", "distance_Å": 6.89, "neighbours": 2, "spins": "opposed", "J_meV": -0.11}]}, "structure": {"cell": {"a": 6.713, "b": 8.026, "c": 4.542, "beta": 107.37}, "sites": [["Li", "2a", 0, 0, 0], ["Mn", "2a", 0, 0.3771, 0], ["P", "4c", 0.1994, 0.7128, 0.4083], ["O", "2b", 0, 0.7751, 0.5], ["O", "4c", 0.1251, 0.1981, 0.284], ["O", "4c", 0.1623, 0.5395, 0.2693], ["O", "4c", 0.2315, 0.8438, 0.1901]], "relaxed_in": "r²SCAN+U (U = 1.7 eV on Mn)", "starting_structure": "a calculated one from the Materials Project"}, "ground_state": {"method": "r²SCAN+U", "program": "dft", "energy_above_hull_meV_per_atom": 0, "magnetic_order": "antiferromagnetic"}, "notes_on_the_results": {"notes": ["All of one atom's couplings add up to: Mn +6.55 meV. In such a sum each counts as positive where it favours this order. In the model, parallel spins lie 1.5 meV per spin above this order, with the structure held.", "In the model this order is stable against every small turn, so no spiral, canting or other order lies lower."]}, "run_times": {"this_property": ["r²SCAN+U single point, 6 runs (22 atoms, spin-polarised): from 38 s (40 k-points) to 55 s (45 k-points) on 4 vCPUs (Intel Xeon), summing to 4.5 min.", "r²SCAN+U single point, 4 runs (22 atoms, spin-polarised): from 15 s to 23 s (both of those: 48 k-points) on 16 vCPUs (Intel Xeon), summing to 76 s.", "UppASD, classical Heisenberg Monte Carlo temperature scan with the model's ground state and spin waves (2 spins and 14 couplings per cell, supercells of some thousands of spins): 16 s on 16 vCPUs (AMD EPYC).", "Together these used 43 vCPU-minutes."]}}